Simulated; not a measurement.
{"formula": "MnFePd14", "space_group": "P4/mmm", "property": "magnetocrystalline anisotropy and orbital moments", "method": {"name": "r²SCAN with spin–orbit coupling, in the projected form, by second variation, summed by tetrahedra", "program": "dft", "known_error": "On 20 ferromagnetic metals in our tests, given their measured structures and orders, it had the measured easy direction for 16 and the anisotropy constant within a factor of two for 10, but another order can reverse its sign. r²SCAN has no unique form for spins that can tilt. On 60 random magnets with small cells, in the DFT code but with smearing, older PAW data and coarser k-meshes, the spin–orbit part in its multicollinear form, which we trust less, differed from the projected form's by a median of 21%, and had the other sign for 6. In the projected form, second variation came within 10% of self-consistent runs for 56 of the 58 of those that had both."}, "notes": ["The anisotropy is for 0 K, and includes the dipolar energy. We haven't tested the orbital moments against measurements.", "An element's sites are numbered as they come in the structure.", "The remaining notes are on the crystal's structure and ground state.", "r²SCAN puts the magnetic metals Cr, Fe and Co too low in energy beside many of their compounds, so one that has been made can seem unstable, most of all where that element is among its competing phases.", "r²SCAN can give a metal moments that are too large, or that the real one lacks, and can choose the wrong order."], "structure": {"cell": {"a": 5.507, "c": 7.798}, "sites": [["Mn", "1a", 0, 0, 0], ["Fe", "1c", 0.5, 0.5, 0], ["Pd", "1b", 0, 0, 0.5], ["Pd", "1d", 0.5, 0.5, 0.5], ["Pd", "2e", 0, 0.5, 0.5], ["Pd", "2f", 0, 0.5, 0], ["Pd", "8r", 0.2516, 0.2516, 0.2437]], "relaxed_in": "r²SCAN", "starting_structure": "a calculated one from the Alexandria database"}, "values": {"anisotropy_constant_MJ_per_m3": -0.65, "anisotropy_energy_meV_per_magnetic_atom": -0.48, "easy_plane_at_right_angles_to": "c", "direction_is_clear_of_the_k_point_error": true, "field_that_turns_it_out_of_the_plane_T": 2.7, "spin_magnetisation_T": 0.59, "orbital_moments_μB": {"spins along c": {"Mn": 0.014, "Fe": 0.054, "Pd1": 0.036, "Pd2": 0.036, "Pd3": 0.032, "Pd4": 0.027, "Pd5": 0.037}, "spins along [110]": {"Mn": 0.015, "Fe": 0.062, "Pd1": 0.026, "Pd2": 0.025, "Pd3": 0.04, "Pd4": 0.033, "Pd5": 0.037}}}, "ground_state": {"method": "r²SCAN", "program": "dft", "energy_above_hull_meV_per_atom": 10, "magnetic_order": "ferromagnetic"}, "notes_on_the_results": {"notes": ["Spin–orbit coupling is added to the collinear state by second variation. In r²SCAN the spin moments within atomic spheres are Mn 4.16, Fe 3.60, Pd1 0.20, Pd2 0.14, Pd3 0.31, Pd4 0.37, Pd5 0.35 μB. The magnetic atoms are taken to be those of Mn and Fe.", "The spins lie in the plane at right angles to c. Along c they cost 0.48 meV per magnetic atom more, so K = −0.65 MJ/m³, to within about 0.10 from the k-points and how they are summed.", "In meV per magnetic atom, the energy along [110] less that along c is made of −0.286 from spin–orbit coupling in second variation with smearing, −0.143 from removing the smearing and −0.048 from the dipolar fields between the atoms (without a sample's shape). Half the change in each element's spin–orbit energy is Mn −0.021, Fe −0.102, Pd −0.094. That splits what two elements cause together equally between them, and would add up to the first part if second order were exact. The shares leave out what removing the smearing adds, so they are at best a rough guide to which element causes the anisotropy.", "Orbital moments are means over a site's atoms, projected on orthogonalised (Löwdin) atomic orbitals, in second variation, and positive where parallel to the atom's spin.", "As a magnet it has no easy axis, and so no magnetic hardness.", "The dipolar part is summed over the spin density of the run without spin–orbit coupling. It leaves out each atom's field on itself, taking an atom to be all the points that lie nearest to it.", "In its projected form, r²SCAN sees the spin density only along the direction that is being tested, so a tilt of the spins away from that direction has no exchange field.", "The finest k-mesh has 6,615 points. The directions' energies are summed on it by tetrahedra, which have no smearing but converge more slowly with the k-mesh. The density, the spin and orbital moments and the elements' shares have a Gaussian smearing of 0.1 eV. The PAW data and the cutoff, of 561 eV, are the defaults of the DFT code."]}, "run_times": {"this_property": ["r²SCAN single point (16 atoms, 245 k-points, spin-polarised): 24 s on 8 vCPUs (Intel Xeon).", "NumPy and SciPy, dipolar sum over the spin density: 6 s on 8 vCPUs (Intel Xeon).", "r²SCAN single point with force-theorem magnetic anisotropy, continued from the converged state, 2 runs (16 atoms, 245 k-points, spin-polarised): 4.8 min (1,960-point k-mesh for the non-self-consistent bands) and 10 min (6,615-point k-mesh for the non-self-consistent bands) on 8 vCPUs (Intel Xeon).", "Together these used 2.1 vCPU-hours."]}}